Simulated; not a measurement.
{"material": "amorphous Si₆₇Ba₃₃ oxide", "family": "silicate glasses and oxynitrides", "design": {"base": "Si", "second": "Ba", "second_percent": 33, "third": null, "third_percent": 0, "fourth": null, "fourth_percent": 0, "nitrogen": 0}, "nominal_atomic_percent": {"Ba": 12.36, "O": 62.55, "Si": 25.09}, "method": "One cell of this glass, which learned potentials quenched from the melt and DFT then relaxed. One cell's values scatter about the glass's. Springs kept the hot anions from pairing. So fast a quench leaves more disorder than a real glass has, and the composition may really crystallise or unmix. VASP then calculated the cells in r²SCAN+rVV10 at one k-point, without spin. A cell counts as relaxed if no force is over 0.15 eV/Å. A learned potential proposes how the ions follow a strain or a field, and directions in which it slides are pinned. That can leave one cell's modulus a fifth too high. The moduli are Voigt's averages, an upper bound. Neighbours are counted within 1.32 times the cation's usual distance to its three nearest anions, and their means are over the cations. The mean bond length averages each kind of bond's median. The formation energy is from the elements' crystals and molecules, whose runs had their own cutoff and k-meshes, with no correction. The electrons' responses are plain r²SCAN's. The spectrum is of independent electrons on a finer mesh, with the empty bands raised by HSE06's shift. Tauc's line is fitted where α is 30,000 to 200,000 per cm, and no gap is given where it ends well below the cells' lowest transitions. The index is at 633 nm, from ε∞ in a finite field, with that spectrum's dispersion.", "check_against_measurements": {"summary": "Against measurements on dense films and bulk glasses of oxides and oxynitrides, this method's mean error, and its root-mean-square error in a change, were: density 1% low and 5% (45 cases); Young's modulus 18% low and 21% (29 cases); index 1% high and 3% (34 cases); dielectric constant κ 3% low and 37% (76 cases); Tauc gap 13% low and 23% (31 cases, and 1 with no value). Over amorphous materials of all sorts, they were 1% high and 2% for 50 bond lengths, and 1% high and 13% for 53 coordination numbers. No formation energy or thermal conductivity was compared.", "properties": {"density": {"bar": "met", "least_change_taken_as_resolved": "12%"}, "Young's modulus": {"bar": "missed, with an error in a change of 21% (23% among films), against a bar of 11% and 64% for predicting no change", "least_change_taken_as_resolved": "26%"}, "refractive index": {"bar": "missed, with an error in a change of 4.1% among films, against a bar of 3.5% and 19% for predicting no change", "least_change_taken_as_resolved": "7%"}, "dielectric constant κ": {"bar": "missed, with an error in a change of 37% (45% among films), against a bar of 15% and 90% for predicting no change", "least_change_taken_as_resolved": "57%"}, "Tauc gap": {"bar": "missed, with an error in a change of 23%, against a bar of 9% and 39% for predicting no change", "least_change_taken_as_resolved": "26%"}, "mean bond length": {"bar": "missed, with an error in a change of 2.7% among films, against a bar of 2% and 22% for predicting no change", "least_change_taken_as_resolved": "4%"}, "mean coordination number": {"bar": "missed, with an error in a change of 13% (15% among films), against a bar of 10% and 69% for predicting no change", "least_change_taken_as_resolved": "17%"}}}, "atoms_in_the_cell": {"Ba": 12, "O": 62, "Si": 25}, "density_g_per_cm3": 3.748, "youngs_modulus_gpa": 61.47, "mean_coordination": 5.216, "mean_bond_length_angstrom": 2.2, "formation_energy_ev_per_atom": -3.121, "static_dielectric_constant": 8.72, "refractive_index": 1.64, "tauc_gap_ev": 6.045, "bulk_modulus_gpa": 47.745, "shear_modulus_gpa": 23.911, "electronic_dielectric_constant": 2.646, "hse06_gap_between_levels_at_gamma_ev": 5.164, "failures": [], "structure_from_the_learned_potential": {"cubic_cell_side_angstrom": 11.445, "positions_angstrom": {"Ba": [[7.241, 2.484, 10.177], [5.684, 11.355, 5.595], [7.864, 7.131, 0.832], [9.033, 1.591, 6.693], [10.568, 9.926, 9.697], [7.276, 1.318, 2.454], [8.077, 7.06, 6.598], [5.175, 5.783, 9.638], [1.668, 1.462, 6.739], [0.779, 6.188, 11.43], [0.312, 4.917, 4.408], [10.992, 1.024, 2.559]], "O": [[9.23, 8.823, 2.714], [7.584, 9.863, 9.926], [7.786, 8.913, 4.934], [0.557, 0.966, 10.154], [3.121, 0.87, 3.055], [10.025, 4.299, 6.3], [10.873, 4.588, 1.884], [3.043, 4.811, 11.298], [7.905, 6.314, 9.446], [0.868, 4.595, 7.136], [2.715, 11.302, 9.709], [4.018, 10.219, 1.469], [3.224, 5.214, 6.37], [6.408, 9.403, 0.776], [4.25, 1.937, 6.561], [11.24, 0.681, 5.037], [3.015, 3.427, 8.296], [9.041, 2.718, 1.223], [8.992, 3.926, 8.676], [4.728, 1.353, 9.038], [11.248, 2.816, 8.407], [3.714, 8.877, 6.012], [4.813, 3.163, 1.003], [5.702, 4.824, 5.39], [5.096, 10.445, 10.231], [6.856, 0.461, 0.122], [6.74, 2.346, 4.922], [4.242, 10.436, 7.751], [1.889, 0.149, 0.848], [10.104, 8.018, 0.318], [1.925, 10.008, 2.961], [10.849, 11.079, 7.322], [1.614, 7.945, 4.589], [10.609, 5.643, 8.826], [5.283, 8.118, 2.61], [3.746, 8.106, 8.69], [11.076, 3.154, 11.055], [2.744, 7.466, 2.312], [6.227, 8.924, 7.743], [10.791, 10.422, 1.211], [5.634, 3.673, 8.353], [4.317, 3.052, 3.903], [9.478, 1.278, 9.666], [7.331, 11.34, 7.662], [1.264, 8.156, 9.834], [4.635, 5.666, 2.001], [10.396, 9.544, 4.994], [2.814, 2.183, 11.005], [1.703, 2.762, 4.39], [6.553, 4.953, 0.364], [6.447, 4.043, 2.936], [4.076, 6.58, 4.387], [8.837, 9.017, 7.898], [2.385, 5.971, 8.793], [1.565, 7.904, 7.182], [8.769, 11.261, 3.85], [0.261, 8.049, 2.301], [2.427, 3.19, 1.963], [5.902, 10.688, 3.155], [5.142, 6.977, 6.846], [1.385, 10.215, 5.871], [9.388, 5.037, 11.177]], "Si": [[5.805, 3.514, 4.402], [4.243, 11.242, 9.147], [4.202, 6.95, 2.839], [4.626, 8.71, 7.429], [2.361, 4.783, 7.68], [4.56, 5.919, 5.779], [2.167, 7.62, 8.677], [3.231, 3.41, 0.54], [5.433, 9.662, 2.083], [2.086, 8.771, 5.923], [4.498, 2.626, 7.969], [5.649, 4.461, 1.566], [7.541, 9.861, 8.244], [1.628, 8.422, 3.036], [10.045, 3.846, 0.728], [9.12, 5.299, 9.552], [2.019, 0.811, 10.809], [2.8, 11.059, 2.078], [8.932, 9.681, 4.151], [10.695, 4.299, 7.775], [2.895, 2.491, 3.375], [6.524, 10.491, 10.981], [10.444, 8.933, 1.595], [11.205, 10.705, 5.811], [10.823, 2.076, 9.835]]}}, "structure_relaxed_by_dft": {"cubic_cell_side_angstrom": 11.398, "positions_angstrom": {"Ba": [[7.201, 2.51, 10.161], [5.724, 11.285, 5.581], [7.818, 7.092, 0.822], [8.969, 1.615, 6.697], [10.533, 9.883, 9.657], [7.252, 1.301, 2.434], [8.024, 6.974, 6.583], [5.147, 5.828, 9.639], [1.639, 1.475, 6.714], [0.786, 6.154, 11.396], [0.346, 4.966, 4.394], [10.964, 1.084, 2.541]], "O": [[9.156, 8.778, 2.703], [7.595, 9.754, 9.896], [7.717, 8.877, 4.93], [0.571, 0.977, 10.066], [3.085, 0.868, 3.036], [9.96, 4.365, 6.252], [10.844, 4.566, 1.892], [3.066, 4.79, 11.234], [7.862, 6.335, 9.42], [0.85, 4.596, 7.11], [2.722, 11.23, 9.663], [3.988, 10.17, 1.43], [3.212, 5.179, 6.372], [6.373, 9.338, 0.769], [4.241, 1.936, 6.53], [11.173, 0.688, 4.998], [2.974, 3.391, 8.285], [8.988, 2.716, 1.189], [8.951, 3.959, 8.628], [4.729, 1.341, 8.998], [11.173, 2.828, 8.353], [3.691, 8.821, 5.962], [4.813, 3.121, 1.016], [5.701, 4.795, 5.391], [5.107, 10.364, 10.155], [6.859, 0.44, 0.101], [6.744, 2.32, 4.922], [4.24, 10.382, 7.687], [1.849, 0.134, 0.832], [10.045, 7.996, 0.297], [1.925, 9.943, 2.957], [10.796, 11.056, 7.292], [1.574, 7.884, 4.578], [10.568, 5.672, 8.792], [5.233, 8.091, 2.626], [3.733, 8.074, 8.646], [11.047, 3.158, 11.005], [2.706, 7.397, 2.29], [6.221, 8.867, 7.709], [10.726, 10.401, 1.228], [5.586, 3.7, 8.34], [4.311, 3.038, 3.889], [9.426, 1.287, 9.646], [7.326, 11.277, 7.67], [1.286, 8.15, 9.846], [4.657, 5.648, 1.952], [10.345, 9.489, 4.968], [2.832, 2.154, 10.962], [1.688, 2.766, 4.388], [6.575, 4.876, 0.344], [6.449, 4.029, 2.944], [4.028, 6.49, 4.354], [8.839, 8.945, 7.838], [2.362, 5.951, 8.787], [1.538, 7.884, 7.174], [8.711, 11.221, 3.858], [0.23, 8.01, 2.289], [2.422, 3.198, 1.958], [5.86, 10.66, 3.132], [5.125, 6.955, 6.804], [1.372, 10.181, 5.831], [9.367, 5.046, 11.135]], "Si": [[5.799, 3.485, 4.404], [4.246, 11.182, 9.087], [4.175, 6.898, 2.817], [4.621, 8.656, 7.375], [2.338, 4.759, 7.678], [4.538, 5.875, 5.759], [2.154, 7.601, 8.663], [3.237, 3.389, 0.536], [5.395, 9.619, 2.069], [2.064, 8.731, 5.898], [4.473, 2.625, 7.946], [5.663, 4.422, 1.558], [7.542, 9.781, 8.211], [1.6, 8.363, 3.023], [10.008, 3.844, 0.727], [9.085, 5.325, 9.52], [2.017, 0.797, 10.749], [2.772, 11.006, 2.06], [8.873, 9.636, 4.144], [10.629, 4.323, 7.732], [2.879, 2.489, 3.372], [6.527, 10.418, 10.923], [10.374, 8.903, 1.587], [11.141, 10.666, 5.778], [10.78, 2.081, 9.785]]}}, "run_times": ["melt and quench on the learned potential PET-MAD-S 1.6 (with VASP's single points, to correct its pressure), 5 runs (99 to 101 atoms): 7,138 to 9,799 s each on 4 vCPUs (AMD EPYC).", "r²SCAN+rVV10 relaxation in VASP, 6 runs (99 to 101 atoms): 345 to 860 s each on 16 vCPUs (AMD EPYC, Intel Xeon).", "r²SCAN response to a field in VASP, 4 runs (99 to 101 atoms): 882 to 2,048 s each on 16 vCPUs (AMD EPYC, Intel Xeon).", "r²SCAN+rVV10 force constants in VASP, 4 runs (99 to 101 atoms): 624 to 961 s each on 16 vCPUs (AMD EPYC, Intel Xeon).", "r²SCAN+rVV10 elastic constants in VASP, 6 runs (99 to 101 atoms): 666 to 1,556 s each on 16 vCPUs (AMD EPYC, Intel Xeon).", "HSE06 levels in VASP, 4 runs (99 to 101 atoms): 174 to 267 s each on 16 vCPUs (AMD EPYC, Intel Xeon).", "r²SCAN optical spectrum in VASP, 4 runs (99 to 101 atoms): 443 to 633 s each on 16 vCPUs (AMD EPYC, Intel Xeon).", "melt and quench on the learned potential PET-MAD-S 1.6 (101 atoms): 3,402 s on 4 vCPUs (Intel Xeon)."]}